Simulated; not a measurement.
{"formula": "GeSi", "space_group": "P6_3mc", "property": "piezoelectric response", "method": {"name": "r²SCAN, from the Berry phases and stresses of strained cells, the Born charges and the vibrations at Γ, at 0 K", "program": "dft", "known_error": "In our tests of r²SCAN on three crystals like wurtzite, d₃₃ was 2 to 20% from the measured one, and a soft crystal's coefficients, or those whose electrons' and atoms' parts largely cancel, can be much further off."}, "notes": ["The coefficients are the independent ones of one domain, in Voigt's notation, with x along a and y in the plane of a and b. e is for a held strain, and d for a free crystal. Both change sign in the inverted crystal."], "caution": "Some of these results are doubtful; see the notes after them.", "structure": {"cell": {"a": 3.905, "c": 6.454}, "sites": [["Ge", "2b", "1/3", "2/3", 0], ["Si", "2b", "1/3", "2/3", 0.374]], "relaxed_in": "r²SCAN", "starting_structure": "a calculated one from the Materials Project"}, "values": {"largest_longitudinal_e_C_per_m2": 0.02, "largest_longitudinal_d_pC_per_N": 0.1, "largest_shear_d_pC_per_N": 0.2, "size_of_hydrostatic_d_pC_per_N": 0.0, "largest_longitudinal_g_mV_m_per_N": 1.2, "largest_thickness_coupling_k2_percent": 0.0, "largest_shear_thickness_coupling_k2_percent": 0.0, "largest_clamped_film_e31f_C_per_m2": 0.02, "largest_harvesting_figure_GPa": 0.0, "e_C_per_m2": {"e15": -0.01, "e31": -0.02, "e33": 0.02}, "d_pC_per_N": {"d15": -0.2, "d31": -0.1, "d33": 0.1}, "elastic_constants_GPa": {"C11": 180, "C12": 44.5, "C13": 26.5, "C33": 205, "C44": 50.9}}, "ground_state": {"method": "r²SCAN", "program": "dft", "energy_above_hull_meV_per_atom": 28, "magnetic_order": "none"}, "notes_on_the_results": {"notes": ["The longitudinal e is largest in size along c, at +0.02 C/m². Of that, +0.07 comes from the electrons with the atoms held, and −0.05 from the atoms' shifts.", "A plate's most nearly longitudinal thickness vibration has a coupling k² of under 0.1%, however the plate is cut. A shear thickness vibration's k² is under 0.1% in any cut.", "In a film that its substrate holds in the plane, the transverse coefficient e₃₁,f, which is the charge on its faces for a stretch in the plane, is up to 0.02 C/m² in size, with the film's normal along c. The harvesting figure e₃₁,f²/ε is under 0.1 GPa.", "In size, the largest longitudinal d is 0.1 pC/N, along c. The largest voltage coefficient g of a plate with electrodes on its faces, which is d over the free crystal's permittivity, both along its normal, is 1.2 mV m/N, along c. The largest shear coefficient of any cut is 0.2 pC/N in size, with the field along any direction normal to c, and the shear in a plane that contains the field. The hydrostatic coefficient, which is the polarisation that an equal pressure on all sides gives, is 0.0 pC/N in size. For a field along the polar axis, in whichever sense gives the larger result, the least of the three principal strain coefficients is −0.1 pC/N. That is no further from zero than its error of 0.8 pC/N, so its sign isn't settled.", "No total e here reaches 0.1 C/m², and two programs' values can differ by 0.02 C/m², so e and the figures that follow from it are rough.", "The remaining notes are on the crystal's structure and ground state.", "Another structure of this formula, one from the Materials Project in space group P2_1, lies 19 meV per atom below the crystal.", "At its size, the gap in r²SCAN is typically 20 to 40% too narrow, by our tests, and can be under half the real one."]}, "run_times": {"this_property": ["r²SCAN DFPT Γ-point phonons, permittivity and Born charges with their ground state (4 atoms, 600 k-points, further k-points of its own for the field's response): 30 s on 16 vCPUs (AMD EPYC).", "r²SCAN single point with Berry-phase polarisation, 5 runs (4 atoms, 1,008 k-points): 9 to 33 s each on 4 vCPUs, summing to 88 s.", "Together these used 14 vCPU-minutes."]}}